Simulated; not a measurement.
{"series": "on Ge(100)-(2×1), with one OH and one H on each dimer, and every OH on the same side of the row: HfL₄ binds at O–H and loses L as HL", "what_changes": "the ligand L", "about": "These values are gathered from the members' own records, and the series may have further members that aren't given here. A pair of members is compared in the methods that have both. The methods disagree on it if two put it in opposite orders, each by more than any stated margin, and it's otherwise too close to tell if one is within that margin. Signs are counted likewise. A percentage is null where the mean size is within the margin. Agreement between methods doesn't show that they're right.", "quantities": [{"quantity": "the adsorption energy, in eV", "methods_and_checks": [{"for": ["Cl"], "about": "Plane-wave PAW DFT on slabs in the DFT code, with no zero-point terms. A learned potential proposed the structures, r²SCAN+rVV10 converged them, and any other method is a single point on those. This sort of step missed our check against measurements. Against 4 measured apparent activation energies, of silanes with silica's OH and of water with Al–CH₃, with zero-point terms added, r²SCAN+rVV10 was off by 0.27 eV on average (31% of their mean size), and too low in 2. On the same structures the error was 0.26 eV (30%) in HSE06-D3(BJ), 0.28 eV (33%) in rev-vdW-DF2, 0.48 eV (56%) in RPBE. Of 5 differences over 0.3 eV between those cases, r²SCAN+rVV10 had the right sign in 3, and was off by 0.45 eV (55%) on average. One reference was measured in supercritical CO₂, and one is our slope through two measured rates. No barrier of a metal precursor, or on a nitride, was checked. As a rough test of energies, one molecule's ligand exchanges in r²SCAN+rVV10 released this share of a whole cycle's measured heat, which includes the film's condensation: 72% for Al₂O₃. RPBE has no dispersion term, so can put a state that dispersion binds, as it does a large adsorbed molecule, far too high. The methods' agreement is therefore also counted without it."}, {"for": ["NEtMe", "NMe₂"], "about": "Plane-wave PAW DFT on slabs in the DFT code, with no zero-point terms. A learned potential proposed the structures, r²SCAN+rVV10 converged them, and any other method is a single point on those. This sort of step missed our check against measurements. Against 4 measured apparent activation energies, of silanes with silica's OH and of water with Al–CH₃, with zero-point terms added, r²SCAN+rVV10 was off by 0.27 eV on average (31% of their mean size), and too low in 2. On the same structures the error was 0.26 eV (30%) in HSE06-D3(BJ), 0.28 eV (33%) in rev-vdW-DF2, 0.48 eV (56%) in RPBE. Of 5 differences over 0.3 eV between those cases, r²SCAN+rVV10 had the right sign in 3, and was off by 0.45 eV (55%) on average. One reference was measured in supercritical CO₂, and one is our slope through two measured rates. No barrier of a metal precursor, or on a nitride, was checked. As a rough test of energies, one molecule's ligand exchanges in r²SCAN+rVV10 released this share of a whole cycle's measured heat, which includes the film's condensation: 72% for Al₂O₃. RPBE has no dispersion term, so can put a state that dispersion binds, as it does a large adsorbed molecule, far too high. The methods' agreement is therefore also counted without it. A value “on a cluster” is a hybrid's on the slab, corrected to the named method on a cluster that is cut from it, and so isn't independent of that hybrid's."}], "members": [{"member": "Cl", "r²SCAN+rVV10": -1.66, "HSE06-D3(BJ)": -1.77, "rev-vdW-DF2": -1.42, "RPBE": -0.13, "ωB97M-V": -1.87}, {"member": "NEtMe", "note": "Its own record lists a doubt.", "r²SCAN+rVV10": -1.38, "HSE06-D3(BJ)": -1.44, "rev-vdW-DF2": -1.2, "RPBE": 0.76, "ωB97M-V on a cluster": -1.47}, {"member": "NMe₂", "r²SCAN+rVV10": -1.31, "HSE06-D3(BJ)": -1.32, "rev-vdW-DF2": -1.11, "RPBE": 0.69, "ωB97M-V on a cluster": -1.44}], "agreement": {"margin": 0.03, "all methods but RPBE and ωB97M-V on a cluster": {"on_each_member's_sign": {"agree": 3, "disagree": 0}, "on_each_pair's_order": {"agree": 3, "disagree": 0}}, "all methods": {"on_each_member's_sign": {"agree": 1, "disagree": 2}, "on_each_pair's_order": {"agree": 2, "disagree": 1}}, "HSE06-D3(BJ) against r²SCAN+rVV10": {"on_each_member's_sign": {"agree": 3, "disagree": 0}, "on_each_pair's_order": {"agree": 3, "disagree": 0}, "mean_difference": -0.06, "mean_absolute_difference_as_percent_of_the_mean_size": 4.1, "mean_absolute_difference_in_changes_between_members_as_percent_of_their_mean_size": 28.6}, "rev-vdW-DF2 against r²SCAN+rVV10": {"on_each_member's_sign": {"agree": 3, "disagree": 0}, "on_each_pair's_order": {"agree": 3, "disagree": 0}, "mean_difference": 0.207, "mean_absolute_difference_as_percent_of_the_mean_size": 14.3, "mean_absolute_difference_in_changes_between_members_as_percent_of_their_mean_size": 17.1}, "RPBE against r²SCAN+rVV10": {"on_each_member's_sign": {"agree": 1, "disagree": 2}, "on_each_pair's_order": {"agree": 2, "disagree": 1}, "mean_difference": 1.89, "mean_absolute_difference_as_percent_of_the_mean_size": 130.3, "mean_absolute_difference_in_changes_between_members_as_percent_of_their_mean_size": 174.3}, "ωB97M-V on a cluster against r²SCAN+rVV10": {"on_each_member's_sign": {"agree": 2, "disagree": 0}, "on_each_pair's_order": {"agree": 0, "disagree": 0, "too_close_to_tell": 1}, "mean_difference": -0.11, "mean_absolute_difference_as_percent_of_the_mean_size": 8.2, "mean_absolute_difference_in_changes_between_members_as_percent_of_their_mean_size": 57.1}}}, {"quantity": "the reaction energy, in eV", "methods_and_checks": [{"for": ["Cl"], "about": "Plane-wave PAW DFT on slabs in the DFT code, with no zero-point terms. A learned potential proposed the structures, r²SCAN+rVV10 converged them, and any other method is a single point on those. This sort of step missed our check against measurements. Against 4 measured apparent activation energies, of silanes with silica's OH and of water with Al–CH₃, with zero-point terms added, r²SCAN+rVV10 was off by 0.27 eV on average (31% of their mean size), and too low in 2. On the same structures the error was 0.26 eV (30%) in HSE06-D3(BJ), 0.28 eV (33%) in rev-vdW-DF2, 0.48 eV (56%) in RPBE. Of 5 differences over 0.3 eV between those cases, r²SCAN+rVV10 had the right sign in 3, and was off by 0.45 eV (55%) on average. One reference was measured in supercritical CO₂, and one is our slope through two measured rates. No barrier of a metal precursor, or on a nitride, was checked. As a rough test of energies, one molecule's ligand exchanges in r²SCAN+rVV10 released this share of a whole cycle's measured heat, which includes the film's condensation: 72% for Al₂O₃. RPBE has no dispersion term, so can put a state that dispersion binds, as it does a large adsorbed molecule, far too high. The methods' agreement is therefore also counted without it."}, {"for": ["NEtMe", "NMe₂"], "about": "Plane-wave PAW DFT on slabs in the DFT code, with no zero-point terms. A learned potential proposed the structures, r²SCAN+rVV10 converged them, and any other method is a single point on those. This sort of step missed our check against measurements. Against 4 measured apparent activation energies, of silanes with silica's OH and of water with Al–CH₃, with zero-point terms added, r²SCAN+rVV10 was off by 0.27 eV on average (31% of their mean size), and too low in 2. On the same structures the error was 0.26 eV (30%) in HSE06-D3(BJ), 0.28 eV (33%) in rev-vdW-DF2, 0.48 eV (56%) in RPBE. Of 5 differences over 0.3 eV between those cases, r²SCAN+rVV10 had the right sign in 3, and was off by 0.45 eV (55%) on average. One reference was measured in supercritical CO₂, and one is our slope through two measured rates. No barrier of a metal precursor, or on a nitride, was checked. As a rough test of energies, one molecule's ligand exchanges in r²SCAN+rVV10 released this share of a whole cycle's measured heat, which includes the film's condensation: 72% for Al₂O₃. RPBE has no dispersion term, so can put a state that dispersion binds, as it does a large adsorbed molecule, far too high. The methods' agreement is therefore also counted without it. A value “on a cluster” is a hybrid's on the slab, corrected to the named method on a cluster that is cut from it, and so isn't independent of that hybrid's."}], "members": [{"member": "Cl", "r²SCAN+rVV10": -0.7, "HSE06-D3(BJ)": -0.82, "rev-vdW-DF2": -0.58, "RPBE": 0.36, "ωB97M-V": -0.87}, {"member": "NEtMe", "note": "Its own record lists a doubt. In RPBE another of its products lies lower.", "r²SCAN+rVV10": -1.68, "HSE06-D3(BJ)": -1.8, "rev-vdW-DF2": -1.54, "RPBE": -0.66}, {"member": "NMe₂", "r²SCAN+rVV10": -1.47, "HSE06-D3(BJ)": -1.59, "rev-vdW-DF2": -1.33, "RPBE": -0.48, "ωB97M-V on a cluster": -1.59}], "agreement": {"margin": 0.03, "all methods but RPBE and ωB97M-V on a cluster": {"on_each_member's_sign": {"agree": 3, "disagree": 0}, "on_each_pair's_order": {"agree": 3, "disagree": 0}}, "all methods": {"on_each_member's_sign": {"agree": 2, "disagree": 1}, "on_each_pair's_order": {"agree": 3, "disagree": 0}}, "HSE06-D3(BJ) against r²SCAN+rVV10": {"on_each_member's_sign": {"agree": 3, "disagree": 0}, "on_each_pair's_order": {"agree": 3, "disagree": 0}, "mean_difference": -0.12, "mean_absolute_difference_as_percent_of_the_mean_size": 9.4, "mean_absolute_difference_in_changes_between_members_as_percent_of_their_mean_size": 0.0}, "rev-vdW-DF2 against r²SCAN+rVV10": {"on_each_member's_sign": {"agree": 3, "disagree": 0}, "on_each_pair's_order": {"agree": 3, "disagree": 0}, "mean_difference": 0.133, "mean_absolute_difference_as_percent_of_the_mean_size": 10.4, "mean_absolute_difference_in_changes_between_members_as_percent_of_their_mean_size": 2.0}, "RPBE against r²SCAN+rVV10": {"on_each_member's_sign": {"agree": 2, "disagree": 1}, "on_each_pair's_order": {"agree": 3, "disagree": 0}, "mean_difference": 1.02, "mean_absolute_difference_as_percent_of_the_mean_size": 79.7, "mean_absolute_difference_in_changes_between_members_as_percent_of_their_mean_size": 7.1}}}]}